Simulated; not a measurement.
{"formula": "Sr4NiO6", "space_group": "R-3c", "property": "Bader charges", "method": {"name": "r²SCAN+U (U = 2.4 eV on Ni), with Bader's analysis of the density", "program": "our DFT code", "known_error": "In our tests on over 100 crystals, our DFT code's and VASP's mean charges of an element differed by 0.01 e in the median, and by about 0.3 e at most, in perchlorates, where our DFT code's match a calculation with all the electrons."}, "notes": ["Sites are numbered by element in the order of the structure's list, and are given only where an element's atoms differ by 0.05 e or more.", "A Bader charge is not an oxidation state: in a salt it's usually smaller, and in an alloy it also counts how the atoms share the space.", "Our own script averages the atoms' charges, and gives any maximum of the density on a bond between two like atoms of a non-metal or metalloid to those atoms.", "The remaining notes are on the crystal's structure and ground state.", "In a compound of low-spin Fe, Co or Ni without moments, the gap in r²SCAN+U can be too wide as well as too narrow."], "values": {"mean_charges_e": {"Sr": 1.56, "Ni": 1.43, "O": -1.28}, "charges_of_unlike_sites_e": {"Sr1": 1.51, "Sr2": 1.58}, "mean_basin_volumes_Å3": {"Sr": 16.4, "Ni": 7.1, "O": 14.0}}, "structure": {"cell": {"a": 9.574, "c": 11.827}, "sites": [["Sr", "6a", 0, 0, 0.25], ["Sr", "18e", 0.3717, 0, 0.25], ["Ni", "6b", 0, 0, 0], ["O", "36f", 0.0244, 0.1775, 0.4051]], "relaxed_in": "r²SCAN+U (U = 2.4 eV on Ni)", "starting_structure": "a guess, made by putting other elements into another crystal's structure, and relaxing or resizing it with learned potentials"}, "ground_state": {"method": "r²SCAN+U", "program": "our DFT code", "energy_above_hull_meV_per_atom": 18, "magnetic_order": "none"}, "run_times": {"this_property": ["Our DFT code, r²SCAN+U single point with Bader charges (22 atoms, 128 k-points): 33 s on 4 vCPUs (AMD EPYC)."]}}